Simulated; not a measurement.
{"formula": "InTe", "space_group": "R-3m", "property": "point defect", "of": {"defect": "Te vacancy"}, "method": {"name": "DD-RSH-CAM supercell at one k-point, with the atoms held where r²SCAN+rVV10 left them after a search in PBEsol, and corrected for its size", "program": "VASP 6.6.1, with our DFT code for the band gap and the permittivities, our DFT code for the step to the valence-band top, and pydefect 0.10.1 for the correction", "known_error": "Seven anion vacancies' levels were 0.2 eV from measured ones on average. Any check of this hybrid's levels against measurement, here or in the notes, used r²SCAN's step from the supercell's highest filled level to the valence-band top. None was repeated with the hybrid's own step, which is used here. That step is calculated in our DFT code, and is taken to be the same in VASP."}, "notes": ["Charges from +2 to −4 were calculated, in a supercell of 48 atoms whose images lie 12.7 Å apart. There, at one mean-value k-point, away from Γ, VASP relaxed 20 defect structures with PBEsol, and then, with r²SCAN+rVV10, the best at each charge that the defect held. A relaxation stops, often at its first step in the second functional, once it is predicted to gain under 4 meV more in the first or 8 meV in the second, and that gain is counted. One that runs out of steps may have up to 50 meV left. The size correction (after Kumagai and Oba) uses a static permittivity of 8.7 to 11.7 by axis.", "Only the nearest neighbours are listed, so longer bonds may be left out.", "The remaining notes are on the crystal's structure and ground state.", "Without spin–orbit coupling, a narrow gap in r²SCAN+rVV10 of a compound of Sb, Te, Hg or Tl can be too wide as well as too narrow."], "caution": "Some of these results are doubtful; see the notes after them.", "structure": {"cell": {"a": 4.317, "c": 26.71}, "sites": [["In", "6c", 0, 0, 0.052], ["Te", "6c", 0, 0, 0.2298]], "relaxed_in": "r²SCAN+rVV10", "starting_structure": "a calculated one from the Alexandria database"}, "values": {"host_band_gap_eV": 1.17, "stable_charges": [0, -1, -2], "transition_levels": [{"charges": "0/-1", "above_valence_band_eV": 0.67, "below_conduction_band_eV": 0.5}, {"charges": "-1/-2", "above_valence_band_eV": 0.78, "below_conduction_band_eV": 0.39}]}, "ground_state": {"method": "r²SCAN+rVV10", "program": "our DFT code", "energy_above_hull_meV_per_atom": 0, "magnetic_order": "none"}, "notes_on_the_results": {"notes": ["VASP then ran DD-RSH-CAM on three of the defect's structures and on the perfect cell, with the atoms held. Those are the states that were stable in r²SCAN or might become so, and the hybrid hasn't tested any other charge. The valence-band top is the perfect cell's highest level, moved by DD-RSH-CAM's own step from its k-point to the true top, and the gap of 1.2 eV is DD-RSH-CAM's by our DFT code. These values leave out spin–orbit coupling, which narrows the ground state's gap by 0.10 eV. The step from the perfect cell's highest filled level to the valence-band top is 0.22 eV, by two DD-RSH-CAM runs in our DFT code on r²SCAN+rVV10's structures: the perfect supercell at its one k-point, and the crystal's own cell on a k-mesh. Having only one k-point shifts that level, usually downwards through the exact exchange, and counting the step from it cancels that error. DD-RSH-CAM's share of exact exchange falls from 100% at short range to 12% at long range, which is the inverse of the crystal's electronic permittivity, and is half way between at 0.4 Å.", "As the Fermi level rises through the gap, the defect's charge goes from 0 to −1, then −2. (0/−1) lies 0.67 eV above the valence-band top and 0.50 eV below the conduction-band bottom. (−1/−2) lies 0.78 eV above the valence-band top and 0.39 eV below the conduction-band bottom. No positive state was found to be stable in the gap.", "Counting from the valence-band top, the study from r²SCAN+rVV10's energies, in HSE06's gap of 1.0 eV, has (0/−1) at 0.49 eV; (−1/−2) at 0.62 eV. That puts (0/−1) 0.47 eV and (−1/−2) 0.33 eV below HSE06's conduction-band bottom.", "At a charge of 0, its 3 nearest In (at first 2.85 Å away) move by up to 0.3 Å outwards and 0.5 Å inwards. At a charge of −1, with one unpaired electron and 43% of the atoms' spin on three In, its 3 nearest In (at first 2.85 Å away) move by 0.3 to 0.8 Å inwards. At a charge of −2, one In atom nearby moves 1.1 Å towards the site, and then has 3 In at 2.85 to 2.95 Å and 2 Te at 3.12 to 3.21 Å, while 2 other In atoms move 0.6 Å towards the site.", "The charge −1 is stable by only 0.05 eV, which is within this method's error, so it may not be stable at all."]}, "run_times": {"this_property": ["Our DFT code, r²SCAN DFPT permittivity and Born charges with their ground state (4 atoms, 338 k-points, further k-points of its own for the field's response): 43 s on 16 vCPUs (AMD EPYC).", "Our DFT code, RPA@r²SCAN dielectric matrix at one q-point with its ground state (4 atoms, 4 k-points, 1,290 empty bands, 150 eV screening cutoff): 7 s on 16 vCPUs (AMD EPYC).", "Our DFT code, DD-RSH-CAM single point (4 atoms, 100 k-points): 6.2 min on 16 vCPUs (Intel Xeon).", "Our DFT code, DD-RSH-CAM's screened stand-in single point with band energies (4 atoms, 100 k-points, bands at 2 k-points): 7.8 min on 16 vCPUs (Intel Xeon).", "Our DFT code, r²SCAN single point, 2 runs (4 atoms): 5 s (81 k-points) and 7 s (338 k-points) on 4 vCPUs (AMD EPYC).", "Our DFT code, r²SCAN single point with band energies, 2 runs (4 atoms, 196 k-points): 7 s (bands at 9 k-points) and 9 s (bands at 88 k-points) on 4 vCPUs (AMD EPYC).", "Our DFT code, HSE06 single point with band energies (4 atoms, 100 k-points, bands at 2 k-points): 6.8 min on 16 vCPUs (AMD EPYC).", "Our DFT code, r²SCAN single point with band energies (4 atoms, 196 k-points, bands at 4 k-points): 7 s on 4 vCPUs (AMD EPYC).", "Our DFT code, r²SCAN DFPT Γ-point phonons, permittivity and Born charges with their ground state (4 atoms, 338 k-points, further k-points of its own for the field's response): 43 s on 16 vCPUs (AMD EPYC).", "pydefect, finite-size charge corrections, 23 runs: 2 to 3 s each on 4 vCPUs, summing to 54 s.", "Our DFT code, DD-RSH-CAM single point of the perfect supercell for the step to the valence-band top (48 atoms, 1 k-point): 34 s on 16 vCPUs (Intel Xeon).", "Our DFT code, DD-RSH-CAM single point with band edges for the step to the valence-band top (4 atoms, 147 k-points): 17 s on 16 vCPUs (Intel Xeon).", "Its runs, timed or not, include those on the perfect crystal, and the semilocal search for the defect's structures."]}}